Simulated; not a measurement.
{"formula": "MgBeSi2P4", "space_group": "I-4", "property": "point defect", "of": {"defect": "Al on Mg's site"}, "method": {"name": "HSE06 supercell at one k-point, with the atoms held where r²SCAN left them after a search in PBEsol, and corrected for its size", "program": "VASP 6.6.1, with our DFT code for the band gap and the permittivities, and pydefect 0.10.1 for the correction", "known_error": "Twenty donors' levels were 0.13 eV from measured ones on average, but the eight deeper than 0.1 eV were 0.3 off and the worst 1.2."}, "notes": ["Charges from +1 to −1 were calculated, in a supercell of 48 atoms whose images lie 10.0 Å apart. There, at one mean-value k-point, away from Γ, VASP relaxed nine defect structures with PBEsol, and then, with r²SCAN, the best at each charge that the defect held. A relaxation stops, often at its first step in the second functional, once it is predicted to gain under 4 meV more in the first or 8 meV in the second, and that gain is counted. One that runs out of steps may have up to 50 meV left. The size correction (after Kumagai and Oba) uses a static permittivity of 10.1 to 10.4 by axis.", "Only the nearest neighbours are listed, so longer bonds may be left out.", "A shallow level's depth isn't the hybrid's own, since the model takes its mass and permittivity from the study in r²SCAN.", "The remaining notes are on the crystal's structure and ground state.", "The gap in r²SCAN is typically 20 to 30% too narrow, by our tests."], "caution": "Some of these results are doubtful; see the notes after them.", "values": {"host_band_gap_eV": 1.98, "stable_charges": [1, 0], "transition_levels": [{"charges": "+1/0", "above_valence_band_eV": 1.93, "below_conduction_band_eV": 0.05, "kind": "shallow donor"}]}, "structure": {"cell": {"a": 5.368, "c": 10.417}, "sites": [["Mg", "2a", 0, 0, 0], ["Be", "2c", 0, 0.5, 0.25], ["Si", "2b", 0, 0, 0.5], ["Si", "2d", 0, 0.5, 0.75], ["P", "8g", 0.2288, 0.2354, 0.3657]], "relaxed_in": "r²SCAN", "starting_structure": "a calculated one from the Open Quantum Materials Database"}, "ground_state": {"method": "r²SCAN", "program": "our DFT code", "energy_above_hull_meV_per_atom": 54, "magnetic_order": "none"}, "notes_on_the_results": {"notes": ["VASP then ran HSE06 on two of the defect's structures and on the perfect cell, with the atoms held. Those are the states that were stable in r²SCAN or might become so, and the hybrid hasn't tested any other charge. The valence-band top is the perfect cell's highest level, moved by r²SCAN's step from its k-point to the true top, and the gap of 2.0 eV is HSE06's by our DFT code.", "As the Fermi level rises through the gap, the defect's charge goes from +1 to 0. (+1/0) is shallow: no deeper state of its electron was found, and a hydrogen-like model with a calculated band mass of 0.39 free-electron masses binds it by roughly 0.051 eV. No negative state was found to be stable in the gap.", "Counting from the valence-band top, the study from r²SCAN's energies, in the same gap, has (+1/0) shallow, about 0.051 eV from the conduction-band bottom by a hydrogen-like model.", "At a charge of +1, it has 4 P at 2.37 Å, where Mg had 4 P at 2.47 Å.", "In HSE06 some of the charge is in a band at a charge of 0, so that state is left out.", "At a charge of −1 the extra electrons spread widely from each of the search's usual starting structures that settled in PBEsol, whose conduction band lies too low. So three distorted starting structures were relaxed again at a k-point where that band lies 0.21 eV higher. None gave a settled structure with those electrons localised in the gap. A DX centre isn't ruled out.", "These further numbers aren't settled. A state at a charge of 0 isn't counted, since some of the charge is in a band. If it is counted, then by HSE06's own states, at +1 and 0, (+1/0) lies 0.19 eV inside the conduction band. The energy of so spread an electron depends on the cell. At its one k-point, the perfect crystal's lowest empty level lies 0.60 eV above the conduction-band bottom, and the electron gains up to 0.15 eV by exchange with itself."]}, "run_times": {"this_property": ["Our DFT code, r²SCAN single point (8 atoms, 75 k-points): 4 s on 4 vCPUs (Intel Xeon 6975P-C).", "Our DFT code, HSE06 single point with band energies (8 atoms, 75 k-points, bands at 4 k-points): 44 s on 16 vCPUs (Intel Xeon).", "Our DFT code, r²SCAN single point with band energies (8 atoms, 128 k-points, bands at 4 k-points): 4 s on 4 vCPUs (AMD EPYC 9R45).", "Our DFT code, r²SCAN DFPT Γ-point phonons, permittivity and Born charges with their ground state (8 atoms, 5×5×5 k-mesh, further k-points of its own for the field's response): 52 s on 4 vCPUs (Intel Xeon 6975P-C).", "pydefect, finite-size charge corrections, 9 runs: 2 to 3 s each on 4 vCPUs, summing to 20 s.", "Its runs, timed or not, include those on the perfect crystal, and the semilocal search for the defect's structures."]}}